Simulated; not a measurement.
{"formula": "YSc3O6", "space_group": "P2_1/m", "property": "point defect", "of": {"defect": "O vacancy", "site": ["O", "2e", 0.465, 0.25, 0.102]}, "method": {"name": "HSE06 supercell at one k-point, with the atoms held where r²SCAN left them after a search in PBEsol, and corrected for its size", "program": "VASP 6.6.1, with our DFT code for the band gap and the permittivities, and pydefect 0.10.1 for the correction", "known_error": "Seven anion vacancies' levels were 0.5 eV from measured ones on average."}, "notes": ["The remaining notes are on the crystal's structure and ground state.", "The gap in r²SCAN is typically 20 to 30% too narrow, by our tests."], "caution": "Some of these results are doubtful; see the notes after them.", "structure": {"cell": {"a": 8.65, "b": 3.183, "c": 8.791, "beta": 108.04}, "sites": [["Y", "2e", 0.0567, 0.25, 0.1948], ["Sc", "2e", 0.1676, 0.25, 0.5907], ["Sc", "2e", 0.4519, 0.25, 0.3308], ["Sc", "2e", 0.677, 0.25, 0.0091], ["O", "2e", 0.1179, 0.25, 0.9559], ["O", "2e", 0.3975, 0.25, 0.5584], ["O", "2e", 0.465, 0.25, 0.102], ["O", "2e", 0.7219, 0.25, 0.7703], ["O", "2e", 0.7949, 0.25, 0.2573], ["O", "2e", 0.9243, 0.25, 0.5924]], "relaxed_in": "r²SCAN", "starting_structure": "a calculated one from the Alexandria database"}, "values": {"host_band_gap_eV": 4.27, "stable_charges": [2, 1, 0], "further_charges_may_be_stable": true, "transition_levels": [{"charges": "+2/+1", "above_valence_band_eV": 3.43, "below_conduction_band_eV": 0.84}, {"charges": "+1/0", "above_valence_band_eV": 3.97, "below_conduction_band_eV": 0.3}]}, "ground_state": {"method": "r²SCAN", "program": "our DFT code", "energy_above_hull_meV_per_atom": 42, "magnetic_order": "none"}, "notes_on_the_results": {"notes": ["Charges from +2 to 0 were calculated, in a supercell of 80 atoms whose images lie 10.2 Å apart. There, at one mean-value k-point, away from Γ, VASP relaxed eight defect structures with PBEsol, and then, with r²SCAN, the best at each charge that the defect held. A relaxation stops, often at its first step in the second functional, once it is predicted to gain under 4 meV more in the first or 8 meV in the second, and that gain is counted. One that runs out of steps may have up to 50 meV left. The size correction (after Kumagai and Oba) uses a static permittivity of 18 to 22 by axis. Of three sites it is on the one that is lowest at a charge of +2, by 0.61 and 1.00 eV in PBEsol. Its other charges were started only there, and on another site its levels may differ. Of the six sites that O has, only three were calculated.", "VASP then ran HSE06 on three of the defect's structures and on the perfect cell, with the atoms held. Those are the states that were stable in r²SCAN or might become so, and the hybrid hasn't tested any other charge. The valence-band top is the perfect cell's highest level, moved by r²SCAN's step from its k-point to the true top, and the gap of 4.3 eV is HSE06's by our DFT code.", "As the Fermi level rises through the gap, the defect's charge goes from +2 to +1, then 0. (+2/+1) lies 3.43 eV above the valence-band top and 0.84 eV below the conduction-band bottom. (+1/0) lies 3.97 eV above the valence-band top and 0.30 eV below the conduction-band bottom. No negative state was found to be stable in the gap.", "Counting from the valence-band top, the study from r²SCAN's energies, in the same gap, has (+2/+1) at 3.30 eV; (+1/0) at 3.91 eV.", "At a charge of +2, its 4 nearest Sc (at first 2.05 to 2.23 Å away) move about 0.15 Å outwards. At a charge of +1, with one unpaired electron and 80% of the atoms' spin on three Sc, its 4 nearest Sc (at first 2.05 to 2.23 Å away) move about 0.05 Å outwards. At a charge of 0, its 4 nearest Sc (at first 2.05 to 2.23 Å away) move by under 0.05 Å on average.", "No run was made at a negative charge, since the search stops where PBEsol shows no level of the defect's own for more electrons, so such a state isn't ruled out.", "HSE06 often makes so wide a gap too narrow, by a few tenths of an eV or, in the widest, by over 2 eV, so levels may lie further from one edge or both than is given, and one just inside the true gap may be missed."]}, "run_times": {"this_property": ["Our DFT code, r²SCAN single point (20 atoms, 48 k-points): 11 s on 4 vCPUs (Intel Xeon 6975P-C).", "Our DFT code, HSE06 single point (20 atoms, 30 k-points): 38 s on 16 vCPUs (Intel Xeon).", "Our DFT code, r²SCAN single point with band energies (20 atoms, 84 k-points, bands at 4 k-points): 5 s on 16 vCPUs (AMD EPYC).", "Our DFT code, r²SCAN DFPT Γ-point phonons, permittivity and Born charges with their ground state (20 atoms, 48 k-points, further k-points of its own for the field's response): 5 s on one H100 GPU.", "pydefect, finite-size charge corrections, 10 runs: 2 to 4 s each on 4 vCPUs, summing to 25 s.", "Its runs, timed or not, include those on the perfect crystal, and the semilocal search for the defect's structures."]}}